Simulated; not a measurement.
{"film": "amorphous In–Zn oxide (In:Zn = 1:2)", "defect": "an oxygen vacancy", "method": "Plane-wave PAW DFT in VASP 6.6.1, with the potentials In_d, Ga_d_GW, Zn, O and H, at 450 eV, in a periodic amorphous cell of about 72 metal atoms, made self-consistent at the one k-point (¼, ¼, ¼). Each run begins with a rough one in PBEsol, which in a charged cell gives a BRMIX warning, as it starts from neutral atoms. Every run is a single point at a structure that r²SCAN relaxed in our DFT code, in a cell that a learned potential had quenched. A defect's structure is a minimum from a search about one site. It needn't be the lowest there, nor its charge the stable one. The cell has one defect for about 100 O, and a uniform background cancels any charge. Its O are matched to the perfect film's by the least movement, which also names any vacant site, and a distance from the defect is from the nearest of that site and its H. The O K edge is the absorption of X-rays by one O's 1s electron, in the dipole approximation, as the mean of three polarisations. The cell is made self-consistent, without spin, with a whole 1s electron or half of one taken from that O and from the cell, in the meta-GGA r²SCAN or LAK. With that density held, the empty levels are found at four special k-points. A line's energy is its level, plus the cost in total energy of the whole hole in the same functional, plus one constant for each method, which puts crystalline ZnO's highest peak at 537.6 eV, the median of seven published spectra, which span 1.1 eV. Lines are Gaussians, 1 eV wide at half height, and there are no vibrations or excitations of a second electron. Everything is for 528 to 548 eV. The edge is where the cross-section first reaches 0.25 Mb, the mean energy is weighted by it, and a peak is a maximum that stands out by 3% of the highest. An initial-state shift is the depth of r²SCAN's 1s level with no hole, less the mean in the perfect cell. For that, the levels of the half of the atoms that lie furthest from the defect are aligned with the perfect cell's. The O is the hydroxyl's, or at a vacancy the one within 4 Å whose level the vacancy changes most, up or down. It's compared with the O at the same site of the perfect film. A film's spectrum would be the mean over all its O. The initial-state shifts aren't corrected for the charged defect's periodic images or background. In, Ga and Zn count as bonded to O within 2.65, 2.35 and 2.5 Å, and to H within 2.45, 2.2 and 2.25, and H to O within 1.3.", "film's_making": "The film is modelled by 7 cubic, periodic and stoichiometric cells of 156 atoms, with no surface and no hydrogen of their own. A learned potential cooled each from a melt, at 10 K/ps from 1,900 to 700 K, at no pressure. 1 more of this film's cells was dropped for beginning to crystallise. r²SCAN relaxed the cells to zero pressure, though a cube keeps a shear stress of about 1 GPa, and aged them: it put a vacancy (neutral, and +2) or a proton at each O, or a hydride beside each metal atom, relaxed, undid that and relaxed again, and kept any form that was over 0.04 eV lower with no O–O or metal–metal bond. A wider search can still find lower ones. A sputtered or ALD film isn't made so, and its structure may differ.", "known_errors": "At three sites in r²SCAN with a whole hole, a 3×3×3 mesh in place of the four k-points changed the cross-section by 1% on average, and moved the edge and peaks by at most 0.1 eV, though a faint peak can come or go. No larger cell was tried, and no second code has repeated a spectrum.", "lab_check": "Six measured peaks of crystalline β-Ga₂O₃, In₂O₃ and Mg(OH)₂ were compared with our nearest ones. On the scale that we had fixed beforehand, from the highest peaks of ZnO and MgO, r²SCAN's with a whole hole were 1.0 eV off on average, or 30% of the peaks' spacing, which misses our bar of 15%. That matched different peaks of MgO, so after seeing the spectra we set the scale here on ZnO alone. On it the miss is 0.5 eV (15%) with a whole hole in either functional, which is no fresh test. Half a hole does as well on the oxides, but gives no separate first peak in the hydroxide. The heights weren't checked, and we found no measured spectrum of a film like these or of a defect.", "series": "O K edges: oxygen vacancies in amorphous In–Zn oxide (In:Zn = 1:2)", "cell": {"name": "cell 5, site 127", "atoms_with_no_defect": "In24 Zn48 O84", "side_Å": 12.48, "film's_density_g/cm³": 6.17}, "charge": "+2", "metals_about_the_vacant_site_in_the_perfect_film": "Zn4", "atoms_within_4_Å_of_the_defect_or_described_below,_by_their_numbers_in_this_cell,_xyz_in_Å": "the vacant site: 0.00 0.00 0.00; Zn 34: -1.07 -0.42 1.66; Zn 28: -1.24 0.91 -1.41; O 102: -1.93 0.80 0.29; Zn 69: 1.39 1.85 -0.07; Zn 67: 0.30 -1.92 -1.56; O 129: -1.26 -0.96 -2.09; O 91: 2.14 -1.20 -1.50; O 97: -0.45 1.23 2.57; O 143: -0.03 3.05 0.20; O 110: 0.04 -2.06 2.31; O 151: 2.38 1.54 1.55; O 123: 2.34 1.75 -1.69; Zn 61: 3.16 -0.23 1.39; O 94: -0.65 1.70 -3.01; O 93: 0.69 -3.45 -0.36; In 10: -1.69 2.70 1.60; O 106: -2.68 -1.41 2.28; Zn 57: 1.18 2.27 2.97; O 107: 2.95 -2.13 1.48; Zn 63: -3.87 0.71 0.34; Zn 66: 3.67 0.26 -1.53", "about_this_form": ["The film doesn't go back once this defect is undone, so its changes include a lasting rearrangement."], "O": "atom 143", "is": "the most changed O within 4 Å", "neighbours_(and_how_many_O_each_metal_has)": "Zn at 1.88 Å (3 O), Zn at 1.99 Å (4 O), Zn at 2.14 Å (4 O), In at 2.20 Å (6 O)", "from_the_defect_Å": 3.05, "in_the_perfect_film": "Zn at 1.96 Å (4 O), Zn at 1.97 Å (4 O), Zn at 2.07 Å (4 O), In at 2.21 Å (6 O)", "moved_from_there_Å": 0.16, "initial-state_shift_in_r²SCAN_eV": 0.36, "of_which_the_change_from_the_perfect_film_eV": 0.42, "absorption_in_the_perfect_film": {"cross-section_in_Mb_at_every_0.5_eV_from_528_eV": {"r²SCAN, whole hole": "0.00 0.00 0.00 0.00 0.00 0.02 0.05 0.13 0.24 0.42 0.67 0.88 0.97 0.92 0.91 0.92 0.86 0.85 0.87 0.82 0.76 0.75 0.74 0.64 0.53 0.46 0.42 0.41 0.36 0.33 0.35 0.35 0.32 0.31 0.31 0.30 0.30 0.32 0.36 0.36 0.33", "r²SCAN, half a hole": "0.00 0.00 0.00 0.00 0.02 0.05 0.10 0.17 0.29 0.45 0.59 0.79 0.94 0.95 0.96 0.96 0.95 1.02 1.03 0.98 0.97 1.02 0.99 0.82 0.67 0.61 0.60 0.54 0.47 0.47 0.45 0.40 0.38 0.37 0.35 0.34 0.35 0.39 0.40 0.37 0.38", "LAK, whole hole": "0.00 0.00 0.00 0.00 0.00 0.02 0.06 0.14 0.26 0.44 0.68 0.87 0.94 0.89 0.91 0.91 0.83 0.82 0.83 0.77 0.71 0.72 0.72 0.63 0.51 0.44 0.40 0.39 0.35 0.32 0.34 0.34 0.31 0.31 0.31 0.30 0.30 0.31 0.35 0.34 0.32"}, "peaks_in_eV_(and_Mb)": {"r²SCAN, whole hole": "534.0 (0.97), 536.9 (0.87), 547.2 (0.36)", "r²SCAN, half a hole": "536.8 (1.04), 538.6 (1.03), 546.8 (0.41)", "LAK, whole hole": "533.9 (0.94), 535.2 (0.92), 543.2 (0.35), 547.2 (0.35)"}, "edge_eV": {"r²SCAN, whole hole": 532.04, "r²SCAN, half a hole": 531.84, "LAK, whole hole": 531.98}, "mean_energy_eV": {"r²SCAN, whole hole": 538.37, "r²SCAN, half a hole": 538.57, "LAK, whole hole": 538.33}}, "absorption_with_the_defect": {"cross-section_in_Mb_at_every_0.5_eV_from_528_eV": {"r²SCAN, whole hole": "0.00 0.00 0.00 0.00 0.01 0.04 0.12 0.24 0.38 0.50 0.60 0.70 0.87 1.08 1.06 0.87 0.76 0.71 0.66 0.66 0.68 0.73 0.76 0.67 0.56 0.50 0.47 0.44 0.39 0.36 0.35 0.34 0.31 0.28 0.32 0.36 0.37 0.36 0.36 0.36 0.34", "r²SCAN, half a hole": "0.00 0.00 0.00 0.00 0.02 0.08 0.20 0.33 0.43 0.53 0.56 0.60 0.82 1.10 1.15 1.03 0.95 0.90 0.81 0.77 0.79 0.90 0.95 0.84 0.70 0.66 0.63 0.58 0.51 0.47 0.43 0.38 0.34 0.36 0.40 0.41 0.40 0.41 0.41 0.38 0.38", "LAK, whole hole": "0.00 0.00 0.00 0.00 0.01 0.07 0.16 0.27 0.39 0.49 0.57 0.68 0.87 1.06 1.01 0.84 0.74 0.66 0.61 0.62 0.65 0.71 0.73 0.65 0.54 0.48 0.45 0.41 0.38 0.36 0.34 0.34 0.30 0.28 0.31 0.36 0.36 0.35 0.35 0.35 0.33"}, "peaks_in_eV_(and_Mb)": {"r²SCAN, whole hole": "534.7 (1.11), 538.8 (0.76)", "r²SCAN, half a hole": "534.8 (1.17), 538.9 (0.95), 546.8 (0.41)", "LAK, whole hole": "534.6 (1.08), 538.8 (0.74), 545.8 (0.37)"}, "edge_eV": {"r²SCAN, whole hole": 531.52, "r²SCAN, half a hole": 531.19, "LAK, whole hole": 531.4}, "mean_energy_eV": {"r²SCAN, whole hole": 538.39, "r²SCAN, half a hole": 538.53, "LAK, whole hole": 538.35}}, "change_from_the_perfect_film_eV": {"edge": {"r²SCAN, whole hole": -0.52, "r²SCAN, half a hole": -0.66, "LAK, whole hole": -0.58}, "mean energy": {"r²SCAN, whole hole": 0.02, "r²SCAN, half a hole": -0.04, "LAK, whole hole": 0.02}}, "run_times": ["r²SCAN ground state, with core levels and field gradients, in VASP, 2 runs (155 to 156 atoms): 463 to 573 s each on 16 vCPUs (AMD EPYC, Intel Xeon).", "r²SCAN single point with a core hole, and its absorption at that density, in VASP, 2 runs (155 to 156 atoms): 1,980 to 2,124 s each on 16 vCPUs (AMD EPYC, Intel Xeon).", "r²SCAN single point with half a core hole, and its absorption at that density, in VASP, 2 runs (155 to 156 atoms): 1,575 to 1,605 s each on 16 vCPUs (AMD EPYC).", "LAK single point with a core hole, and its absorption at that density, in VASP, 2 runs (155 to 156 atoms): 1,733 to 2,460 s each on 16 vCPUs (AMD EPYC, Intel Xeon).", "LAK ground state, with core levels and field gradients, in VASP, 2 runs (155 to 156 atoms): 480 to 672 s each on 16 vCPUs (Intel Xeon)."]}